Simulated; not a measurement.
{"formula": "CsCeHgBr6", "space_group": "P312", "property": "Bader charges", "method": {"name": "r²SCAN+rVV10, with Bader's analysis of the density", "program": "our DFT code", "known_error": "In our tests on over 100 crystals, our DFT code's and VASP's mean charges of an element differed by 0.01 e in the median, and by about 0.3 e at most, in perchlorates, where our DFT code's match a calculation with all the electrons."}, "notes": ["A Bader charge is not an oxidation state: in a salt it's usually smaller, and in an alloy it also counts how the atoms share the space.", "Our own script averages the atoms' charges, and gives any maximum of the density on a bond between two like atoms of a non-metal or metalloid to those atoms.", "The values leave out spin–orbit coupling.", "The remaining notes are on the crystal's structure and ground state.", "r²SCAN leaves the 4f electron of trivalent Ce at the Fermi level, which can make an insulator a metal. A partly filled 4f shell has several states in r²SCAN, and a calculation can end in one that is up to 0.1 eV per atom above the lowest.", "Beside the open 4f shell of trivalent Ce, Eu or Yb, the gap in r²SCAN+rVV10 usually opens at the 4f levels, and was 4 to 8 times too narrow in our tests on five oxides.", "r²SCAN+rVV10 can choose the wrong magnetic order, or give one to a crystal that really has none."], "caution": "The crystal's structure or ground state is in some doubt; see the notes after the results.", "structure": {"cell": {"a": 7.383, "c": 7.826}, "sites": [["Cs", "1a", 0, 0, 0], ["Ce", "1d", "1/3", "2/3", 0.5], ["Hg", "1f", "2/3", "1/3", 0.5], ["Br", "6l", 0.3809, 0.0097, 0.7163]], "relaxed_in": "r²SCAN+rVV10", "starting_structure": "a calculated one from the Alexandria database"}, "values": {"mean_charges_e": {"Cs": 0.87, "Ce": 1.99, "Hg": 0.8, "Br": -0.61}, "mean_basin_volumes_Å3": {"Cs": 40.4, "Ce": 21.1, "Hg": 21.3, "Br": 42.1}}, "ground_state": {"method": "r²SCAN+rVV10", "program": "our DFT code", "energy_above_hull_meV_per_atom": 78, "magnetic_order": "ferromagnetic", "kind_of_order_is_decided_in_this_method": false}, "notes_on_the_results": {"notes": ["The basins leave out 9% of the cell, where the density is under 0.001 electrons per bohr³.", "The remaining notes are on the crystal's structure and ground state.", "The magnetic order is undecided, since the lowest states are too close to rank with confidence. The spins lie 7.4 Å or more apart and hardly couple, so they would be paramagnetic at all but the lowest temperatures."]}, "run_times": {"this_property": ["Our DFT code, r²SCAN+rVV10 single point with Bader charges (9 atoms, 192 k-points, spin-polarised): 62 s on 16 vCPUs (Intel Xeon)."]}}